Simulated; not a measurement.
{"formula": "AgPdRhO4", "space_group": "Imma", "property": "elastic stiffness", "method": {"name": "r²SCAN, from the stresses under strains of about 1% with the atoms relaxed, at 0 K", "program": "dft", "known_error": "In our tests of r²SCAN on semiconductors and insulators without moments, the bulk modulus was typically 6% from the measured one (167 crystals), and the shear modulus 4%, mostly too high (57). The strained cells have tetrahedra with Blöchl's correction."}, "notes": ["The constants are the independent ones, in Voigt's notation, with x along a and y in the plane of a and b.", "The first three moduli are a polycrystal's, as Hill's means of Reuss's and Voigt's bounds, and they give the sound speeds and the Debye temperature. The hydrostatic bulk modulus is a single crystal's, in the limit of zero pressure. The minimum conductivity is Cahill's estimate of what vibrations alone would carry in the same solid fully disordered, at high temperature, and isn't the crystal's.", "An elastically stable crystal can still have unstable vibrations.", "The remaining notes are on the crystal's structure and ground state.", "r²SCAN puts Cu's and Ag's filled d levels too high, so such a compound's gap is typically 0.8 to 1.5 eV too narrow, and can close."], "values": {"bulk_modulus_GPa": 165, "shear_modulus_GPa": 33.8, "young_modulus_GPa": 94.8, "poisson_ratio": 0.4, "elastically_stable": true, "elastic_constants_GPa": {"C11": 221, "C12": 131, "C13": 147, "C22": 210, "C23": 152, "C33": 190, "C44": 47.7, "C55": 44.5, "C66": 23.5}, "density_g_per_cm3": 7.35, "hydrostatic_bulk_modulus_GPa": 165, "bulk_modulus_bounds_GPa": [165, 165], "shear_modulus_bounds_GPa": [31.7, 35.8], "universal_anisotropy_index": 0.66, "bulk_over_shear_modulus": 4.88, "young_moduli_along_x_y_z_GPa": [105, 86.1, 59.5], "linear_compressibilities_along_x_y_z_per_TPa": [1.85, 1.97, 2.26], "longitudinal_sound_speed_km_per_s": 5.34, "transverse_sound_speed_km_per_s": 2.14, "mean_sound_speed_km_per_s": 2.43, "debye_temperature_K": 313, "minimum_lattice_thermal_conductivity_W_per_m_K": 1.0}, "structure": {"cell": {"a": 6.246, "b": 6.291, "c": 8.769}, "sites": [["Ag", "4e", 0, 0.25, 0.6283], ["Pd", "4a", 0, 0, 0], ["Rh", "4c", 0.25, 0.25, 0.25], ["O", "8h", 0, 0.0427, 0.2299], ["O", "8i", 0.2096, 0.25, 0.0187]], "relaxed_in": "r²SCAN", "starting_structure": "a calculated one from the Alexandria database"}, "ground_state": {"method": "r²SCAN", "program": "dft", "energy_above_hull_meV_per_atom": 43, "magnetic_order": "none"}, "run_times": {"this_property": ["r²SCAN relaxation in a fixed cell for the elastic constants, 7 runs (14 atoms, 11×11×11 k-mesh): from 22 s (1 step) to 40 s (4 steps) on 16 vCPUs (AMD EPYC), summing to 3.9 min.", "r²SCAN single point for the elastic constants (14 atoms, 11×11×11 k-mesh): 15 s on 16 vCPUs (AMD EPYC).", "Together these used 67 vCPU-minutes."]}}